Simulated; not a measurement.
{"title": "Ligand exchange on a hydrogen-ended face, on Si(100)-(2×1), with one H on each dimer atom: Zr(NMe₂)₄ binds at Si–H and loses NMe₂ as HNMe₂", "sort": "ligand exchange on a hydrogen-ended face", "process": "Steps of this sort occur in a precursor's half-cycle of atomic layer deposition. These molecules and this surface are one of many combinations that were calculated for comparison, and need not be a working process.", "equation": "Si–H* + Zr(NMe₂)₄ → Si–Zr(NMe₂)₃* + HNMe₂", "notation": "A star marks what is bound to the surface. NMe₂ is dimethylamido.", "surface": "Si(100)-(2×1), with one H on each dimer atom", "molecules": ["Zr(NMe₂)₄, tetrakis(dimethylamido)zirconium (TDMAZ)", "HNMe₂, dimethylamine"], "series": [{"series": "on several surfaces: Zr(NMe₂)₄ binds at X–H and loses NMe₂ as HNMe₂", "what_changes": "the surface", "here": "Si(100)-(2×1), with one H on each dimer atom"}, {"series": "on Si(100)-(2×1), with one H on each dimer atom: M(NMe₂)₄ binds at Si–H and loses NMe₂ as HNMe₂", "what_changes": "the central atom M", "here": "Zr"}, {"series": "on Si(100)-(2×1), with one H on each dimer atom: ZrL₄ binds at Si–H and loses L as HL", "what_changes": "the ligand L", "here": "NMe₂"}, {"series": "on Si(100)-(2×1), with one H on each dimer atom: a precursor of Zr binds at Si–H and loses NMe₂ as HNMe₂", "what_changes": "the rest of the precursor", "here": "Zr(NMe₂)₄"}], "method": {"slab": "The slab was cut from the bulk crystal, with 7 atomic layers and an H-capped back. The lowest 2 layers and their H are held. The cell has r²SCAN+rVV10's own lattice constants. This is the flat monohydride, whereas a wafer that was last cleaned in HF is rougher and richer in H. For this record DFT relaxed all but the 32 held atoms of the slab's 80 (Si₅₆H₂₄), in a periodic cell of 10.87 by 10.87 Å at 90° (1.18 nm²) that is 30 Å high.", "dft": "Plane-wave PAW DFT in our DFT code, with a cutoff of 510 eV (around which the plane waves fade out), a 2×2 mesh of k-points shifted from Γ by 0.5 and 0.5 of a step, Gaussian smearing of 0.01 eV and a dipole correction. Each gas is one molecule in a box, at the same cutoff. Structures were converged on r²SCAN+rVV10's own forces, to 0.03 eV/Å unless a doubt says otherwise, by our optimiser, in which a learned potential only chooses the next point. Each energy is then a single point with a search for lower electronic states, magnetic ones included. The values in HSE06-D3(BJ), rev-vdW-DF2, RPBE and ωB97M-V are such single points on r²SCAN+rVV10's structures, and not those methods' own minima or saddles. RPBE has no dispersion term, so can put a state that dispersion binds, as it does a large adsorbed molecule, far too high.", "search": "Paths were searched with the potential PET-MAD (PET-MAD-S 1.6, learned from r²SCAN without spin), with D3(BJ) added. From 2 choices of reacting atoms it relaxed 219 poses with the bonds half made, tried to climb from 31 of them to saddles, and drove the bonds from 20 other starts, and found 48 paths, repeats included. A second learned potential made 146 further searches for saddles and relaxed 200 poses of the adsorbed gas. The path that is given began as the second potential's proposal. 8 of the lowest paths were then tried in DFT. The record gives one that runs downhill from the gas if there is one, and otherwise the lowest, preferring those without side reactions. Each saddle has a negative curvature in DFT, and was followed down on both sides. A lower path, or another reaction altogether, may exist. Any barrier between the gas and the path's start wasn't searched for in DFT.", "zero_point_terms": "They are harmonic, from the vibrations of 19 atoms at and around the reacting bonds, with all the others held. Each is for r²SCAN+rVV10's own states, and needn't suit a method whose value is between others. None is given for a value whose free molecule isn't wholly among those atoms.", "warnings": "The optimiser's points go through the program's interface for dynamics, which can warn of a trajectory's energy whenever the search jumps to an unrelated structure. A real change of electronic state at a given structure shows against its single point, and is then listed as a doubt."}, "known_errors": ["This sort of step hasn't been checked against measurements. Where 17 of our saddles' energies from the gas were set against experiments, mostly for small molecules on silicon and metals, r²SCAN+rVV10 was off by 0.38 eV on average (70% of their mean size), and too low in 16. On the same structures the error was 0.30 eV (55%) in rev-vdW-DF2, 0.28 eV (51%) in RPBE.", "In 97 random steps of this kind, searched with one potential, a second search with twice the tries found a path more than 0.1 eV lower, or one with no barrier, in 16, where barriers averaged 0.9 eV. Three slower ones hadn't ended, and neither search can find a mechanism that wasn't among its routes.", "On our structures, mostly of non-metals, VASP's single points repeated 133 of r²SCAN+rVV10's barriers to 0.008 eV on average (1% of their mean size), and 159 reaction energies to 0.012 eV (1%). A finer k-mesh moved such values by under 0.01 eV on average (under 1%), and by 0.17 eV at most.", "Energies are electronic ones, extrapolated to no smearing, with no zero-point, thermal or entropy terms and no spin–orbit coupling. They hold for this slab and coverage, and the slab's size wasn't varied for this case."], "reacting_bonds": {"site_and_mechanism": "at a SiH bonded to three Si, with that group's own hydrogen", "bonds_to_form": ["H79–N83", "Zr81–Si55"], "bonds_to_break": ["Si55–H79"], "bonds_free_to_break_or_stay": ["Zr81–N83"]}, "outcome": "One saddle was found on the path. The path's largest rise is from the path's end to the products apart.", "values": [{"quantity": "barrier", "definition": "The energy of the saddle less that of the adsorbed complex. The path itself starts 0.05 eV above the latter, and no barrier between those two was calculated.", "eV": {"r²SCAN+rVV10": 0.48, "HSE06-D3(BJ)": 0.47, "rev-vdW-DF2": 0.46, "RPBE": 0.54, "ωB97M-V": 0.74}, "agreement": "The slab's 4 methods with dispersion span 0.28 eV, or 58% of r²SCAN+rVV10's value.", "zero_point_term_to_add_eV": {"r²SCAN+rVV10": -0.03}}, {"quantity": "saddle's energy from the gas", "definition": "The energy of the saddle less that of the reactants apart. It's negative where the saddle lies below the gas's level.", "eV": {"r²SCAN+rVV10": -0.19, "HSE06-D3(BJ)": -0.33, "rev-vdW-DF2": -0.17, "RPBE": 1.05, "ωB97M-V": -0.06}, "agreement": "The slab's 4 methods with dispersion agree on the sign, and span 0.27 eV, or 142% of r²SCAN+rVV10's value. RPBE, without dispersion, has the opposite sign to r²SCAN+rVV10."}, {"quantity": "reverse barrier", "definition": "The energy of the saddle less that of the path's end.", "eV": {"r²SCAN+rVV10": 0.57, "HSE06-D3(BJ)": 0.63, "rev-vdW-DF2": 0.49, "RPBE": 0.02, "ωB97M-V": 0.79}, "agreement": "The slab's 4 methods with dispersion span 0.30 eV, or 53% of r²SCAN+rVV10's value.", "zero_point_term_to_add_eV": {"r²SCAN+rVV10": -0.22}}, {"quantity": "largest rise", "definition": "Each method's own largest rise from one state to a later one, between the reactants and the products, among the states that it calculated. In r²SCAN+rVV10 it's from the path's end to the products apart.", "eV": {"r²SCAN+rVV10": 0.52, "HSE06-D3(BJ)": 0.47, "rev-vdW-DF2": 0.46, "RPBE": 1.05, "ωB97M-V": 0.74}, "agreement": "The slab's 4 methods with dispersion span 0.28 eV, or 54% of r²SCAN+rVV10's value.", "zero_point_term_to_add_eV": {"r²SCAN+rVV10": -0.09}}, {"quantity": "adsorption energy", "definition": "The energy of the adsorbed complex less that of the reactants apart. It's negative where the gas binds, before it reacts. Only places near the reacting sites were searched.", "eV": {"r²SCAN+rVV10": -0.67, "HSE06-D3(BJ)": -0.81, "rev-vdW-DF2": -0.63, "RPBE": 0.52, "ωB97M-V": -0.8}, "agreement": "The slab's 4 methods with dispersion agree on the sign, and span 0.18 eV, or 27% of r²SCAN+rVV10's value. RPBE, without dispersion, has the opposite sign to r²SCAN+rVV10."}, {"quantity": "reaction energy", "definition": "The energy of the products apart less that of the reactants apart. It's negative where the step releases energy. The surface after was relaxed from this path's end, and may not be in its lowest form.", "eV": {"r²SCAN+rVV10": -0.23, "HSE06-D3(BJ)": -0.52, "rev-vdW-DF2": -0.21, "RPBE": 0.58, "ωB97M-V": -0.31}, "agreement": "The slab's 4 methods with dispersion agree on the sign, and span 0.31 eV, or 135% of r²SCAN+rVV10's value. RPBE, without dispersion, has the opposite sign to r²SCAN+rVV10."}, {"quantity": "reaction energy before anything leaves", "definition": "The energy of the path's end less that of the reactants apart.", "eV": {"r²SCAN+rVV10": -0.75, "HSE06-D3(BJ)": -0.96, "rev-vdW-DF2": -0.66, "RPBE": 1.04, "ωB97M-V": -0.85}, "agreement": "The slab's 4 methods with dispersion agree on the sign, and span 0.30 eV, or 40% of r²SCAN+rVV10's value. RPBE, without dispersion, has the opposite sign to r²SCAN+rVV10."}, {"quantity": "desorption energy of what leaves", "definition": "The energy of the products apart less that of the path's end. It includes the surface's relaxation afterwards, and no barrier to it was searched for.", "eV": {"r²SCAN+rVV10": 0.52, "HSE06-D3(BJ)": 0.44, "rev-vdW-DF2": 0.44, "RPBE": -0.45, "ωB97M-V": 0.54}, "agreement": "The slab's 4 methods with dispersion agree on the sign, and span 0.10 eV, or 19% of r²SCAN+rVV10's value. RPBE, without dispersion, has the opposite sign to r²SCAN+rVV10.", "zero_point_term_to_add_eV": {"r²SCAN+rVV10": -0.09}}], "rate_constants": {"about": "log₁₀ of rates in s⁻¹ over one saddle at one site, by harmonic transition-state theory. Each takes its method's energies, and r²SCAN+rVV10's quantum vibrations of the atoms that the zero-point terms cover, with those under 50 cm⁻¹ raised to that. The spread is that of the methods with dispersion. It isn't the whole error, since tunnelling, other paths, anharmonic motion and the other atoms' entropy are left out. None is given where a barrier is too low for the theory, or from a molecule that the method binds by under 3kT. They haven't been checked against measurements, and aren't rates of growth or etching.", "tables": [{"of": "From the adsorbed complex over the saddle. The molecule can desorb instead, so this doesn't rank gases by how readily they react.", "rates": [{"celsius": 100, "log10_per_second": {"r²SCAN+rVV10": 5.9, "HSE06-D3(BJ)": 6.0, "rev-vdW-DF2": 6.2, "RPBE": null, "ωB97M-V": 2.5}, "spread_in_decades": 3.7}, {"celsius": 200, "log10_per_second": {"r²SCAN+rVV10": 7.2, "HSE06-D3(BJ)": 7.3, "rev-vdW-DF2": 7.5, "RPBE": null, "ωB97M-V": 4.5}, "spread_in_decades": 3.0}, {"celsius": 300, "log10_per_second": {"r²SCAN+rVV10": 8.1, "HSE06-D3(BJ)": 8.2, "rev-vdW-DF2": 8.3, "RPBE": null, "ωB97M-V": 5.9}, "spread_in_decades": 2.4}, {"celsius": 400, "log10_per_second": {"r²SCAN+rVV10": 8.7, "HSE06-D3(BJ)": 8.7, "rev-vdW-DF2": 8.8, "RPBE": null, "ωB97M-V": 6.8}, "spread_in_decades": 2.0}]}, {"of": "Backwards from the path's end over the saddle. The molecule can desorb instead, so this doesn't rank gases by how readily they react.", "rates": [{"celsius": 100, "log10_per_second": {"r²SCAN+rVV10": 8.1, "HSE06-D3(BJ)": 7.3, "rev-vdW-DF2": 9.2, "RPBE": null, "ωB97M-V": 5.1}, "spread_in_decades": 4.1}, {"celsius": 200, "log10_per_second": {"r²SCAN+rVV10": 9.2, "HSE06-D3(BJ)": 8.5, "rev-vdW-DF2": 10.1, "RPBE": null, "ωB97M-V": 6.8}, "spread_in_decades": 3.3}, {"celsius": 300, "log10_per_second": {"r²SCAN+rVV10": 9.9, "HSE06-D3(BJ)": 9.4, "rev-vdW-DF2": 10.6, "RPBE": null, "ωB97M-V": 7.9}, "spread_in_decades": 2.7}, {"celsius": 400, "log10_per_second": {"r²SCAN+rVV10": 10.4, "HSE06-D3(BJ)": 10.0, "rev-vdW-DF2": 11.0, "RPBE": null, "ωB97M-V": 8.7}, "spread_in_decades": 2.3}]}]}, "notes": ["Where two minima follow each other on the path, the saddle between them wasn't located. They can differ in conformation or in bonding.", "A separate search over sites and conformers found no product of this equation alone that lies more than 0.05 eV below this path's.", "HSE06-D3(BJ)'s values are less sure, since the program warned of the saddle and the path's end (dispersion reference change)."], "states": {"about": "All of these are r²SCAN+rVV10's, unless a key names another method. An atom's number is its place in the cell, and a bonded neighbour is any atom within about 1.3 times the sum of the covalent radii, which at a saddle can be a mere contact. Energies count from the surface before the step, with any arriving gas far away. An imaginary wavenumber is from DFT's curvature along a direction that the optimiser's model gave, so its size is a lower limit. Stiff vibrations are the harmonic ones above 1300 cm⁻¹, of the atoms around the reacting bonds alone. Bader's charges are left out where their basins were doubtful, and on a slab with covalent bonds between like atoms, where their signs can mislead. Löwdin's are on another scale, and are too positive by the electrons that their orbitals miss, as their mean shows. A slab's gap and edges are those of the whole thin slab at its k-points, surface states and underside included, so they aren't the material's own. Those points omit Γ, so they can overstate even the slab's gap, and serve only to compare states. Where a molecule has no bound empty level, its LUMO is a state of its box. The dipole is the whole cell's, and is positive where its positive end is on top.", "in_order": [{"state": "the surface before the step", "is": "a minimum", "lengths_Å": {"Si55–H79": 1.49}, "stiff_vibrations_per_cm": [2154, 2161], "bonded_neighbours_Å": {"Si55": "H79 1.49, Si42 2.36, Si47 2.36, Si54 2.41", "H79": "Si55 1.49"}, "loewdin_charges_e": {"Si55": 0.15, "H79": -0.04, "mean of all atoms": 0.04}, "gap_eV": {"r²SCAN+rVV10": 1.69, "HSE06-D3(BJ)": 2.12}, "band_edges_from_the_vacuum_eV": {"r²SCAN+rVV10": {"highest_filled": -5.24, "lowest_empty": -3.56}, "HSE06-D3(BJ)": {"highest_filled": -5.49, "lowest_empty": -3.37}}, "dipole_e_Å": 0.04}, {"state": "the arriving gas", "is": "a molecule of ZrC₈H₂₄N₄", "lengths_Å": {"Zr81–N83": 2.06}, "bonded_neighbours_Å": {"Zr81": "N110 2.06, N92 2.06, N83 2.06, N101 2.06", "N83": "C84 1.44, C82 1.45, Zr81 2.06"}, "loewdin_charges_e": {"Zr81": 1.33, "N83": -0.44, "mean of all atoms": 0.04}, "homo_lumo_gap_eV": {"r²SCAN+rVV10": 4.13, "HSE06-D3(BJ)": 4.75}}, {"state": "the adsorbed complex", "is": "a minimum off the path, the lowest that was found with the gas whole, which may lie at another site", "energy_eV": -0.67, "lengths_Å": {"Zr81–N83": 2.06, "Zr81–H79": 3.26, "N92–H79": 2.55}, "bonded_neighbours_Å": {"H79": "Si55 1.49", "Zr81": "N101 2.05, N83 2.06, N92 2.06, N110 2.08", "N83": "C82 1.45, C84 1.45, Zr81 2.06", "N92": "C91 1.44, C93 1.45, Zr81 2.06"}, "loewdin_charges_e": {"H79": -0.06, "Zr81": 1.33, "N83": -0.42, "N92": -0.41, "mean of all atoms": 0.04}, "gap_eV": {"r²SCAN+rVV10": 1.35, "HSE06-D3(BJ)": 2.1}, "dipole_e_Å": 0.17}, {"state": "the path's start", "is": "a minimum", "energy_eV": -0.62, "lengths_Å": {"H79–N83": 2.38, "Zr81–Si55": 4.68, "Si55–H79": 1.5, "Zr81–N83": 2.09}}, {"state": "the saddle", "is": "a saddle", "energy_eV": -0.19, "lengths_Å": {"H79–N83": 1.33, "Zr81–Si55": 4.46, "Si55–H79": 1.81, "Zr81–N83": 2.18}, "angles_deg": {"Si55–H79–N83": 166, "Zr81–N83–H79": 105, "H79–Si55–Zr81": 21, "N83–Zr81–Si55": 40}, "imaginary_wavenumber_per_cm": 928, "bonded_neighbours_Å": {"Si55": "H79 1.81, Si47 2.37, Si42 2.37, Si54 2.41", "H79": "N83 1.33, Si55 1.81", "Zr81": "N110 2.02, N92 2.03, N101 2.04, N83 2.18, C111 2.86", "N83": "H79 1.33, C82 1.46, C84 1.47, Zr81 2.18"}, "loewdin_charges_e": {"Si55": -0.17, "H79": 0.12, "Zr81": 1.33, "N83": -0.39, "mean of all atoms": 0.04}, "gap_eV": {"r²SCAN+rVV10": 1.56, "HSE06-D3(BJ)": 2.02}, "dipole_e_Å": 1.04}, {"state": "intermediate 1", "is": "a minimum", "energy_eV": -0.26, "lengths_Å": {"H79–N83": 1.1, "Zr81–Si55": 4.49, "Si55–H79": 2.13, "Zr81–N83": 2.24}}, {"state": "the path's end", "is": "a minimum", "energy_eV": -0.75, "lengths_Å": {"H79–N83": 1.02, "Zr81–Si55": 3.06, "Si55–H79": 3.33, "Zr81–N83": 2.35}, "bonded_neighbours_Å": {"Si55": "Si47 2.39, Si42 2.39, Si54 2.45, Zr81 3.06", "H79": "N83 1.02", "Zr81": "N92 2.03, N110 2.04, N101 2.10, N83 2.35, C93 2.85, Si55 3.06", "N83": "H79 1.02, C84 1.47, C82 1.47, Zr81 2.35"}, "loewdin_charges_e": {"Si55": -0.33, "H79": 0.31, "Zr81": 1.26, "N83": -0.33, "mean of all atoms": 0.04}, "gap_eV": {"r²SCAN+rVV10": 1.67, "HSE06-D3(BJ)": 2.1}, "dipole_e_Å": 0.75}, {"state": "the surface after the step", "is": "a minimum", "lengths_Å": {"Zr81–Si55": 2.82}, "stiff_vibrations_per_cm": [2136], "bonded_neighbours_Å": {"Si55": "Si47 2.38, Si42 2.38, Si54 2.43, Zr81 2.82", "Zr81": "N92 2.02, N101 2.03, N110 2.03, Si55 2.82, C93 2.84, C109 2.85"}, "loewdin_charges_e": {"Si55": -0.3, "Zr81": 1.19, "mean of all atoms": 0.04}, "gap_eV": {"r²SCAN+rVV10": 1.68, "HSE06-D3(BJ)": 2.11}, "band_edges_from_the_vacuum_eV": {"r²SCAN+rVV10": {"highest_filled": -4.27, "lowest_empty": -2.58}, "HSE06-D3(BJ)": {"highest_filled": -4.54, "lowest_empty": -2.42}}, "dipole_e_Å": 0.68}, {"state": "the leaving gas", "is": "a molecule of C₂H₇N", "lengths_Å": {"H79–N83": 1.01}, "bonded_neighbours_Å": {"H79": "N83 1.01", "N83": "H79 1.01, C82 1.45, C84 1.45"}, "loewdin_charges_e": {"H79": 0.31, "N83": -0.41, "mean of all atoms": 0.04}, "homo_lumo_gap_eV": {"r²SCAN+rVV10": 5.14, "HSE06-D3(BJ)": 5.58}}]}, "structures": {"about": "Positions in Å of the reacting groups and the atoms that hold them, with the vacuum along +z. The slab is periodic in its plane, so two bonded atoms may be printed a cell apart. The minima and saddles are r²SCAN+rVV10's.", "the path's start": "Si42 6.88 9.44 13.73; Si47 9.59 12.15 13.73; Si54 10.38 8.65 14.93; Si55 8.68 10.35 14.95; H79 8.34 10.69 16.37; Zr81 8.52 10.66 19.62; C82 7.75 13.00 17.71; N83 7.35 11.73 18.27; C84 6.05 11.32 17.81; H85 7.76 12.98 16.60; H86 7.06 13.81 18.00; H87 8.75 13.28 18.03; H88 5.26 12.04 18.10; H89 5.78 10.34 18.21; H90 6.01 11.25 16.70; C91 11.53 9.76 18.96; N92 10.55 10.78 19.27; C93 11.15 12.09 19.38; H94 12.31 9.71 19.73; H95 11.05 8.78 18.90; H96 12.03 9.95 18.00; H97 10.40 12.84 19.67; H98 11.60 12.43 18.43; H99 11.93 12.12 20.15; C100 6.81 11.85 21.83; N101 8.15 11.46 21.47; C102 9.11 11.81 22.50; H103 6.10 11.60 21.03; H104 6.72 12.94 22.01; H105 6.47 11.35 22.75; H106 10.12 11.50 22.20; H107 9.13 12.89 22.70; H108 8.88 11.31 23.45; C109 7.09 7.95 20.60; N110 7.85 8.73 19.65; C111 8.17 7.99 18.45; H112 6.87 8.54 21.49; H113 6.15 7.59 20.17; H114 7.65 7.06 20.93; H115 8.71 8.63 17.73; H116 8.81 7.12 18.65; H117 7.27 7.63 17.93", "the saddle": "Si42 6.92 9.46 13.74; Si47 9.56 12.10 13.74; Si54 10.33 8.70 14.93; Si55 8.63 10.40 15.09; H79 8.14 10.92 16.75; Zr81 8.59 10.61 19.54; C82 7.89 12.90 17.50; N83 7.60 11.51 17.82; C84 6.18 11.20 17.59; H85 7.70 13.11 16.44; H86 7.27 13.59 18.09; H87 8.95 13.12 17.69; H88 5.53 11.88 18.14; H89 5.97 10.17 17.88; H90 5.94 11.30 16.52; C91 11.59 9.65 18.92; N92 10.60 10.66 19.23; C93 11.17 12.00 19.27; H94 12.38 9.64 19.69; H95 11.13 8.66 18.89; H96 12.07 9.84 17.95; H97 10.40 12.75 19.50; H98 11.63 12.28 18.32; H99 11.94 12.08 20.06; C100 6.63 11.68 21.40; N101 8.07 11.69 21.19; C102 8.77 12.51 22.15; H103 6.13 11.06 20.65; H104 6.20 12.69 21.33; H105 6.36 11.26 22.38; H106 9.84 12.49 21.95; H107 8.43 13.55 22.11; H108 8.61 12.15 23.17; C109 6.95 7.99 20.48; N110 7.84 8.73 19.62; C111 8.26 7.98 18.45; H112 6.66 8.59 21.34; H113 6.04 7.69 19.94; H114 7.42 7.07 20.85; H115 8.90 8.60 17.79; H116 8.85 7.09 18.71; H117 7.41 7.66 17.84", "the path's end": "Si42 6.93 9.48 13.80; Si47 9.54 12.09 13.78; Si54 10.31 8.74 14.99; Si55 8.57 10.46 15.23; H79 5.94 11.86 16.72; Zr81 8.30 11.16 18.20; C82 5.32 12.51 18.55; N83 6.03 11.55 17.69; C84 5.41 10.21 17.78; H85 4.30 12.66 18.20; H86 5.31 12.11 19.56; H87 5.84 13.47 18.55; H88 5.58 9.82 18.79; H89 5.87 9.56 17.05; H90 4.34 10.26 17.59; C91 10.58 13.25 19.05; N92 9.46 12.82 18.25; C93 8.75 13.91 17.63; H94 10.26 13.91 19.87; H95 11.09 12.39 19.49; H96 11.31 13.80 18.45; H97 7.88 13.55 17.06; H98 9.37 14.45 16.90; H99 8.38 14.65 18.37; C100 7.27 10.26 21.05; N101 7.73 11.35 20.21; C102 7.66 12.59 20.95; H103 7.38 9.30 20.54; H104 6.21 10.37 21.33; H105 7.84 10.21 21.99; H106 7.96 13.43 20.32; H107 6.64 12.81 21.32; H108 8.31 12.57 21.83; C109 10.18 9.19 19.46; N110 9.07 9.31 18.55; C111 8.54 8.03 18.16; H112 10.53 10.18 19.78; H113 9.91 8.64 20.37; H114 11.04 8.68 19.00; H115 7.73 8.15 17.43; H116 9.30 7.39 17.70; H117 8.12 7.48 19.02"}, "run_times": ["search for the step's paths with the learned potential PET-MAD and D3(BJ) (117 atoms): 4,035 s on 16 vCPUs (AMD EPYC).", "first guesses at the step's saddles with the learned potential PET-MAD and D3(BJ) (117 atoms): 414 s on 16 vCPUs (AMD EPYC).", "searches for saddles and their ends with a learned potential, and not DFT, 3 runs (117 atoms): 31 to 135 s each on one shared H100.", "turning groups about their bonds, with no energies: 3 s on 4 vCPUs (AMD EPYC).", "relaxations with a learned potential, and not DFT, 2 runs (107 to 117 atoms): 23 to 29 s each on one shared H100.", "checks of the proposed structures with the learned potential PET-MAD and D3(BJ), 2 runs (117 atoms): 80 to 243 s each on 8 vCPUs (AMD EPYC, Intel Xeon).", "r²SCAN+rVV10 relaxation in our DFT code, with the learned potential PET-MAD choosing the steps, 10 runs (80 to 117 atoms): 33 to 240 s each on 16 vCPUs (AMD EPYC, Intel Xeon).", "r²SCAN+rVV10 single point in our DFT code, with a search for lower electronic states, 14 runs (80 to 117 atoms): 61 to 284 s each on 16 vCPUs (AMD EPYC, AMD EPYC 9755, Intel Xeon).", "r²SCAN+rVV10 relaxation of a molecule in our DFT code, with the learned potential PET-MAD choosing the steps (37 atoms): 69 s on 16 vCPUs (AMD EPYC).", "r²SCAN+rVV10 single point of a molecule in our DFT code, with a search for lower electronic states (37 atoms): 40 s on 16 vCPUs (AMD EPYC).", "r²SCAN+rVV10 search for saddles and their ends in our DFT code, with the learned potential PET-MAD choosing the steps (117 atoms): 5,044 s on 16 vCPUs (AMD EPYC 9755).", "search for the lowest product with the learned potential PET-MAD and D3(BJ) (117 atoms): 478 s on 16 vCPUs (AMD EPYC).", "r²SCAN+rVV10 relaxation of a molecule in our DFT code, with the learned potential PET-MAD choosing the steps, 2 runs (10 atoms): 21 to 31 s each on 8 vCPUs (AMD EPYC, Intel Xeon).", "r²SCAN+rVV10 single point of a molecule in our DFT code, with a search for lower electronic states, 2 runs (10 atoms): 21 to 61 s each on 8 vCPUs (AMD EPYC, Intel Xeon).", "rev-vdW-DF2 single point of a molecule in our DFT code, with a search for lower electronic states (37 atoms): 26 s on 16 vCPUs (AMD EPYC).", "RPBE single point of a molecule in our DFT code, with a search for lower electronic states (37 atoms): 18 s on 16 vCPUs (AMD EPYC).", "HSE06-D3(BJ) single point of a molecule in our DFT code, with a search for lower electronic states (37 atoms): 15 s on one H200.", "ωB97M-V single point of a molecule in our DFT code, with a search for lower electronic states (37 atoms): 28 s on one H100.", "rev-vdW-DF2 single point of a molecule in our DFT code, with a search for lower electronic states (10 atoms): 25 s on 8 vCPUs (Intel Xeon).", "RPBE single point of a molecule in our DFT code, with a search for lower electronic states (10 atoms): 13 s on 8 vCPUs (Intel Xeon).", "HSE06-D3(BJ) single point of a molecule in our DFT code, with a search for lower electronic states (10 atoms): 30 s on 8 vCPUs (Intel Xeon).", "ωB97M-V single point of a molecule in our DFT code, with a search for lower electronic states (10 atoms): 79 s on 8 vCPUs (Intel Xeon).", "rev-vdW-DF2 single point in our DFT code, with a search for lower electronic states (80 atoms): 32 s on 16 vCPUs (AMD EPYC).", "RPBE single point in our DFT code, with a search for lower electronic states (80 atoms): 24 s on 16 vCPUs (AMD EPYC).", "HSE06-D3(BJ) single point in our DFT code, with a search for lower electronic states (80 atoms): 20 s on one H200.", "ωB97M-V single point in our DFT code, with a search for lower electronic states (80 atoms): 43 s on one H200.", "rev-vdW-DF2 single points on 4 structures in our DFT code, with a search for lower electronic states (117 atoms): 338 s on 16 vCPUs (Intel Xeon).", "RPBE single points on 4 structures in our DFT code, with a search for lower electronic states (117 atoms): 187 s on 16 vCPUs (AMD EPYC).", "HSE06-D3(BJ) single points on 4 structures in our DFT code, with a search for lower electronic states (117 atoms): 1,441 s on 16 vCPUs (AMD EPYC).", "ωB97M-V single points on 4 structures in our DFT code, with a search for lower electronic states (117 atoms): 11,962 s on 16 vCPUs (Intel Xeon).", "r²SCAN+rVV10 force constants by finite differences in our DFT code, 6 runs (37 to 117 atoms): 232 to 1,098 s each on 16 vCPUs (AMD EPYC, Intel Xeon).", "r²SCAN+rVV10 force constants by finite differences in our DFT code (10 atoms): 284 s on 8 vCPUs (Intel Xeon)."]}